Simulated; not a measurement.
{"property": "capture of carriers at a defect's level", "host": "α-Al₂O₃", "formula": "Al2O3", "space_group": "R-3c", "defect": "Hg on a site of Al", "symbol": "Hg_Al", "level": "(+1/0)", "series": ["Capture at the levels of Hg_Al in α-Al₂O₃", "Capture at the (+1/0) level of Hg_Al in α-Al₂O₃, alone and with a neighbouring defect", "Capture at the (+1/0) level of defects on a site of Al in α-Al₂O₃", "Capture at the (+1/0) level of Hg on a cation's site, in several hosts"], "method": "Every value is calculated by DFT, and not measured, in our plane-wave PAW DFT code. Each is under its method's name: the screened hybrid HSE06; DD-r²SCAN, which is r²SCAN with a share of 1/ε∞ = 0.322 of unscreened exact exchange; the middle-range hybrid HISS; or plain r²SCAN, whose gap is too narrow. The cell has 190 sites, on r²SCAN's lattice, with one mean-value k-point and smooth cutoffs centred on 510 eV (HSE06 and HISS) and 540 eV (DD-r²SCAN and r²SCAN). Each charge's start came from a search of many sites, shapes and spins in r²SCAN and HSE06. HSE06 relaxed those starts. To find two states that a downhill path joins, one charge's structure is then given the other charge and relaxed. Each method relaxed both states at those spins, and followed each along the line through the minima, with closed shells kept unpolarised. Lower electronic states were searched for at both minima's structures, and not at the other points. The points take a looser SCF tolerance than the default, which moved a test's energy by under 0.2 meV. Where the carrier leaves its orbital on the defect, the difference of the two curves is extended as a straight line. Levels have Kumagai and Oba's correction (Phys. Rev. B 89, 195205), and count from that method's own band edges. The ions beyond the cell are added, as a second vibration that a point charge displaces, to the relaxation energies, Huang–Rhys factors, light, barriers and cross-sections. Cross-sections follow Alkauskas, Yan and Van de Walle (Phys. Rev. B 90, 075202), on each method's anharmonic curves. All take HSE06's electron–phonon coupling with the bands within 26 meV of the edge, uncorrected for the cell's charge, and a point charge's Sommerfeld factor at HSE06's harmonic mean mass. That analysis is by our own code. There is no spin–orbit coupling, dispersion term, vibrational entropy or narrowing of the gap by vibrations.", "lab_check": {"result": "This kind missed most of the marks that were set before it was compared with measurements. Only its levels passed. The figures are HSE06's, mostly for Si, Ge and GaN, and no gate oxide or silicon nitride was checked.", "levels": "Passed in HSE06 and DD-r²SCAN, and missed in the other two. 55 of 57 were found, and missed by 0.13 eV on average (10% of the gap), and by up to 0.67. DD-r²SCAN's missed by 0.13, HISS's by 0.18 and r²SCAN's by 0.28. Differences within a host missed by 0.14 eV, which is 90% of their mean size, though those over 0.2 eV had the right sign in 93% of pairs. The only three in oxides (Ga₂O₃ and ZnO) were all about 0.4 eV too shallow (34 to 71% of their depth). HSE06's gaps of GaN and AlN are 8% too narrow, and the other hybrids' 5 to 16% too wide. Oxides' gaps may be further off.", "relaxation_energies": "Missed. 20 were too large by 0.17 eV on average (53% of the measured mean), as an offset and not a factor, and the other hybrids' were larger still. In GaN about 0.07 eV of that comes from how the measured ones are defined. Changes within a host were good to 28%, and those over 0.1 eV had the right sign in 96% of pairs. Ten phonon energies were 37% too low, largely as they leave out the ions beyond the cell.", "light": "Missed. All 16 energies were too low, by 0.45 eV on average (17%; DD-r²SCAN's missed by 12% and HISS's by 11%) and by up to 1.3 in ZnO, though changes over 0.2 eV within a host all had the right sign. Ten widths in GaN were within 11% on average, but their order was unreliable.", "cross_sections": "Missed badly. 30 of 44 got a value. The 16 that release under three times their relaxation energy were off by a median factor of 10, and by up to 10⁵. The other 14 were off by a median factor of about 6,000, and by up to 10¹⁰ or more, nearly all too low, as were all 7 at attractive centres.", "barriers": "Missed. The cross-sections' own had a value for only 11, which missed by 0.02 eV on average, or as much as their size. Of the 16 classical barriers on the curves, 8 were under 0.1 eV, and the rest were 0.12 to 2.3 eV. So a high barrier or a small cross-section here doesn't show that the real capture is slow."}, "known_error": "A random sample, of 69 levels of 25 defects, was repeated in HSE06 in a cell about twice as large, at one k-point. In gaps over 2 eV the levels moved by 0.3% of the gap on average, the relaxation energies by 1.5% of their mean and the barriers by 5% of theirs. In narrower gaps those were 1.3%, 7% and 27%, the last mostly in a few cases. Cross-sections typically moved under twofold, but at worst by over 10⁵ (in Ge). By the later, fuller set of those repeats, about one in nine distances between the minima, and one in seven Huang–Rhys factors, moved by 10% or more. Searching 26 crossings in all coordinates changed their barriers by about 20% of their mean, and lowered 5 by over 0.1 eV. In a small cell, VASP's HSE06 repeated 172 sums of the two relaxation energies to 0.3% of their mean in the wider gaps, and to 0.5% in the narrower. In one more it ended in another electronic state, and was 55% higher. A barrier that rests on an extended curve is rough. Searching 47 defects again, with three times the random moves, found a state that was over 0.1 eV lower at 5 of their 154 stable charges (3%), all in oxides.", "definitions": "Q is the mass-weighted distance along the straight line from the higher charge's minimum (x = 0) to the lower's (x = 1). A charge's relaxation energy is its energy at the other's structure above its own minimum. Its phonon energy is from the cell's curvature along Q about that minimum, and its Huang–Rhys factor counts the phonons in its relaxation. A barrier on the curves is the least classical energy at which the two states meet, with the carrier at its band's edge. Tunnelling or a crossing off the line can make a real activation energy far lower, and a repulsive centre's field adds to it. Marcus's is (released − λ)²/4λ, for the mean relaxation energy λ, where the two are within twofold. A capture is inverted if it releases more than the final charge's relaxation energy. Light's energies are vertical ones, between the level and that band's edge. They're given where they lie in the gap and both charges keep the carrier on the defect, and don't show that it glows. A width is at half height, for a Gaussian. It takes one vibration along the line for all those in the cell, and so is narrower than they would give wherever soft and stiff ones both take part. A cross-section is for direct capture by many phonons alone, into one final structure, and is the coefficient over √(3kT/m), with the density-of-states mass. It leaves out capture through excited or hydrogen-like states, other vibrations, Auger capture and light, so a real one can be far larger. The carrier is taken to be in its band, though many oxides trap holes by themselves. A host's atom between the sites, with an empty site beside it, has sometimes just swung aside by about 1 Å, with its bonds whole. A small v is a vacancy.", "notes_with_values_in_HSE06_unless_they_name_another_method": ["Some of these results are doubtful; see the notes after them."], "band_gap_eV": {"HSE06": 8.11, "DD-r²SCAN": 10.15, "HISS": 9.45, "r²SCAN": 7.15}, "level_above_valence_band_eV": {"HSE06": 1.59, "DD-r²SCAN": 2.45, "HISS": 1.99, "r²SCAN": 1.04}, "distance_between_the_minima_u½Å": {"HSE06": 2.07, "DD-r²SCAN": 2.09, "HISS": 2.08, "r²SCAN": 2.1}, "longest_move_of_an_atom_Å": {"HSE06": 0.12, "DD-r²SCAN": 0.13, "HISS": 0.13, "r²SCAN": 0.12}, "part_of_each_relaxation_energy_from_ions_beyond_the_cell_eV": 0.39, "states": [{"charge": 1, "net_spin_μB": 2, "structure_in_HSE06": "One Hg lies on a 6-fold site of Al, with 6 O at 2.05 to 2.15 Å.", "relaxation_energy_eV": {"HSE06": 0.96, "DD-r²SCAN": 1.06, "HISS": 1.07, "r²SCAN": 0.85}, "phonon_energy_meV": {"HSE06": 34, "DD-r²SCAN": 37, "HISS": 38, "r²SCAN": 31}, "Huang_Rhys_factor": {"HSE06": 20.0, "DD-r²SCAN": 22.0, "HISS": 22.0, "r²SCAN": 18.0}}, {"charge": 0, "net_spin_μB": 1, "structure_in_HSE06": "One Hg lies on a 6-fold site of Al, with 6 O at 2.04 to 2.33 Å.", "relaxation_energy_eV": {"HSE06": 1.05, "DD-r²SCAN": 1.15, "HISS": 1.17, "r²SCAN": 0.92}, "phonon_energy_meV": {"HSE06": 35, "DD-r²SCAN": 37, "HISS": 38, "r²SCAN": 32}, "Huang_Rhys_factor": {"HSE06": 22.0, "DD-r²SCAN": 24.0, "HISS": 24.0, "r²SCAN": 20.0}}], "electron_capture": {"reaction": "Hg_Al(+1) + e⁻ → Hg_Al(0)", "centre": "attractive", "energy_released_eV": {"HSE06": 6.53, "DD-r²SCAN": 7.7, "HISS": 7.46, "r²SCAN": 6.11}, "barrier_rests_on_an_extended_curve_in": "HSE06, DD-r²SCAN, HISS and r²SCAN", "barrier_on_the_curves_eV": {"HSE06": "over 2.5", "DD-r²SCAN": "over 2.5", "HISS": "over 2.5", "r²SCAN": "over 2.5"}, "Marcus's_barrier_eV": {"HSE06": "over 2.5", "DD-r²SCAN": "over 2.5", "HISS": "over 2.5", "r²SCAN": "over 2.5"}, "emitted_light_eV": {"HSE06": 5.48, "DD-r²SCAN": 6.55, "HISS": 6.29, "r²SCAN": 5.19}, "its_width_at_0_K_eV": {"HSE06": 0.61, "DD-r²SCAN": 0.64, "HISS": 0.64}, "absorbed_light_that_frees_the_carrier_eV": {"HSE06": 7.49, "DD-r²SCAN": 8.76, "HISS": 8.52, "r²SCAN": 6.96}, "doubts_on_the_cross_section": "In HSE06 the capture releases over three times its relaxation energy, where one vibration gives far too little, and other routes usually take over. An attractive centre often captures much faster through its hydrogen-like states.", "direct_multiphonon_cross_section_at_300_K_cm²": {"HSE06": "under 1e-24", "DD-r²SCAN": "under 1e-24", "HISS": "under 1e-24", "r²SCAN": "under 1e-24"}, "in_HSE06": {"coupling_eV_per_u½Å": 0.08, "coupling_taken_at": "Hg_Al(0)", "Sommerfeld_factor_at_300_K": 10.0}}, "hole_capture": {"reaction": "Hg_Al(0) + h⁺ → Hg_Al(+1)", "centre": "neutral", "energy_released_eV": {"HSE06": 1.59, "DD-r²SCAN": 2.45, "HISS": 1.99, "r²SCAN": 1.04}, "barrier_rests_on_an_extended_curve_in": "r²SCAN", "barrier_on_the_curves_eV": {"r²SCAN": 0.01}, "Marcus's_barrier_eV": {"HSE06": 0.08, "DD-r²SCAN": 0.41, "HISS": 0.17, "r²SCAN": 0.01}, "emitted_light_eV": {"HSE06": 0.63, "DD-r²SCAN": 1.39, "HISS": 0.92, "r²SCAN": 0.19}, "its_width_at_0_K_eV": {"DD-r²SCAN": 0.59, "HISS": 0.6}, "absorbed_light_that_frees_the_carrier_eV": {"HSE06": 2.63, "DD-r²SCAN": 3.6, "HISS": 3.16, "r²SCAN": 1.96}, "doubts_on_the_cross_section": "The coupling is that of one of several orbitals of nearly the same energy, so the carrier's own may differ.", "direct_multiphonon_cross_section_at_300_K_cm²": {"HSE06": 2.7e-17, "DD-r²SCAN": 2.9e-20, "HISS": 3.4e-18, "r²SCAN": 2.2e-16}, "its_range_among_the_hybrids_in_decades": 3.0, "in_HSE06": {"coupling_eV_per_u½Å": 0.0045, "coupling_taken_at": "Hg_Al(+1)", "Sommerfeld_factor_at_300_K": 1.0, "coefficient_at_300_K_cm³_per_s": 2.2e-10, "cross_section_cm²": {"150 K": 2.9e-17, "450 K": 3.1e-17}, "its_activation_energy_near_300_K_eV": 0.0}}, "agreement_between_methods": {"the_level_lies": {"in the gap's lower half": "HSE06, DD-r²SCAN, HISS and r²SCAN"}, "the_lower_barrier_on_the_curves_is": {"the hole's": "HSE06, DD-r²SCAN, HISS and r²SCAN"}, "the_electron's_capture_is": {"inverted": "HSE06, DD-r²SCAN, HISS and r²SCAN"}, "the_hole's_capture_is": {"inverted": "HSE06, DD-r²SCAN, HISS and r²SCAN"}, "range_of_λ_among_the_hybrids_as_percent_of_its_mean": 11}, "atoms_in_HSE06": {"orbital_that_takes_the_carrier": "By Löwdin's projections at x = 0.5 and one k-point, which can make like atoms differ, it has 24% on O5 (mostly p), 22% on O1 (mostly p), 19% on Hg1 (mostly d), 6% on O4 (mostly p), 6% on O6 (mostly p) and 5% on O2 (mostly p), and 1% on the half of the atoms that is furthest from the defect.", "bonds_and_near_distances_that_change_most_Å_from_+1_to_0": ["O5–Hg1 2.152 → 2.328", "O1–O3 3.26 → 3.40", "O1–O2 3.25 → 3.39", "Al1–O5 2.027 → 1.931", "O7–Al2 1.935 → 2.010", "Al3–O5 1.877 → 1.806", "O6–Hg1 2.152 → 2.216", "O4–Hg1 2.152 → 2.216"], "columns": "atom | place at x = 0, in Å from the defect's middle | move to x = 1, in Å | moments at x = 0 and 1, in μB | Bader charges likewise", "nearest_atoms": ["Hg1 | 0.00 0.00 0.00 | -0.01 0.00 0.12 | 0.45 0.25 | 1.45 1.31", "O1 | -1.88 -0.11 0.82 | -0.12 -0.01 0.01 | 0.20 -0.01 | -1.42 -1.59", "O2 | 1.03 -1.57 0.82 | 0.03 -0.02 0.00 | 0.20 0.16 | -1.42 -1.46", "O3 | 0.84 1.68 0.82 | 0.03 0.03 0.00 | 0.20 0.16 | -1.42 -1.46", "O4 | -0.71 1.37 -1.50 | 0.00 -0.01 0.01 | 0.24 0.17 | -1.43 -1.51", "O5 | 1.54 -0.07 -1.50 | 0.04 0.00 -0.08 | 0.24 -0.01 | -1.43 -1.65", "O6 | -0.83 -1.30 -1.50 | 0.02 0.00 0.02 | 0.24 0.17 | -1.43 -1.50", "Al1 | 0.00 0.00 -2.81 | 0.04 0.00 0.08 | 0.00 0.00 | 2.59 2.59", "Al2 | 2.46 -1.43 -0.55 | -0.03 0.05 -0.05 | 0.00 0.00 | 2.59 2.59", "Al3 | 2.42 1.41 -2.26 | 0.00 -0.03 -0.01 | 0.01 0.00 | 2.59 2.59", "O7 | 3.15 -2.67 0.77 | 0.02 0.00 -0.01 | 0.02 0.01 | -1.71 -1.71"]}, "curves_in_HSE06": {"columns": "x | Q in u½Å | the cell's energy in eV above its own minimum, of Hg_Al(+1) | of Hg_Al(0). Brackets mark a point that the curve leaves out, as one charge's electrons are changing their state there or before it, and a dash one that wasn't obtained.", "points": ["-1.91 | -3.96 | 2.624 | –", "-1.44 | -2.98 | 1.419 | –", "-0.97 | -2.01 | 0.616 | –", "-0.49 | -1.01 | 0.149 | (1.195)", "0.00 | 0.00 | 0.000 | 0.652", "0.25 | 0.52 | 0.037 | 0.364", "0.50 | 1.04 | 0.147 | 0.161", "0.75 | 1.55 | 0.324 | 0.040", "1.00 | 2.07 | 0.565 | 0.000", "1.47 | 3.04 | 1.171 | 0.138", "1.98 | 4.10 | (2.027) | 0.596", "2.50 | 5.19 | (3.018) | 1.395", "3.06 | 6.34 | – | 2.592"]}, "host_crystal": {"primitive_cell_Å": ["-4.7596 0.0000 0.0000", "2.3798 -4.1219 0.0000", "-2.3798 1.3740 4.3321"], "supercell_matrix": [[-2, -3, -1], [0, 2, -1], [3, 0, -1]], "nearest_image_Å": 12.7, "means_over_directions_in_r²SCAN": {"optical_permittivity": 3.1, "static_permittivity": 10.1, "mean_longitudinal_optical_phonon_meV": 108}, "masses_of_one_band_and_valley_in_HSE06": {"electron": {"density_of_states": 0.38, "harmonic_mean": 0.38}, "hole": {"density_of_states": 2.1, "harmonic_mean": 0.9}}}, "notes_on_the_results": {"notes_with_values_in_HSE06_unless_they_name_another_method": ["In r²SCAN the carrier changes its orbital on the defect between the minima. The curves keep to one orbital, so barriers beyond that change are less sure."]}, "run_times": ["HSE06 relaxation and search for lower electronic states in our DFT code, 3 runs (190 atoms): 23 to 32 s each on one H100.", "HSE06 in our DFT code: both charges' relaxations, the points of both curves, and the searches for lower electronic states (190 atoms): 204 s on one H100.", "HSE06 relaxation of the perfect supercell, and band edges in the primitive cell, in our DFT code (190 atoms): 22 s on one H200.", "HSE06 electron–phonon couplings with the band edges in our DFT code (190 atoms): 134 s on one H100.", "DD-r²SCAN in our DFT code: both charges' relaxations, the points of both curves, and the searches for lower electronic states (190 atoms): 218 s on one H100.", "DD-r²SCAN relaxation of the perfect supercell, and band edges in the primitive cell, in our DFT code (190 atoms): 14 s on one H200.", "HISS in our DFT code: both charges' relaxations, the points of both curves, and the searches for lower electronic states (190 atoms): 243 s on one H100.", "HISS relaxation of the perfect supercell, and band edges in the primitive cell, in our DFT code (190 atoms): 28 s on one H200.", "r²SCAN in our DFT code: both charges' relaxations, the points of both curves, and the searches for lower electronic states (190 atoms): 854 s on 32 vCPUs (AMD EPYC 9755).", "r²SCAN relaxation of the perfect supercell, and band edges in the primitive cell, in our DFT code (190 atoms): 12 s on 32 vCPUs (AMD EPYC)."]}